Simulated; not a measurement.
{"formula": "TaCu4Au", "space_group": "F-43m", "property": "Mössbauer parameters", "of": {"nucleus": "197Au"}, "method": {"name": "r²SCAN", "program": "dft", "known_error": "In our tests on ten salts, and no alloy, its splittings missed the measured ones by 0.4 mm/s on average, and by as much where they were small."}, "notes": ["The parameters are for atoms at rest. They are calculated with harder PAW data than usual. Velocities are for the γ ray of 77.3 keV.", "The values leave out spin–orbit coupling.", "The remaining notes are on the crystal's structure and ground state.", "The ground state's two gaps alone don't show whether spin–orbit coupling has inverted the bands.", "In an intermetallic compound, boride, carbide or silicide of a transition metal, the gap in r²SCAN can be too wide as well as too narrow."], "structure": {"cell": {"a": 6.8}, "sites": [["Ta", "4a", 0, 0, 0], ["Cu", "16e", 0.6252, 0.6252, 0.6252], ["Au", "4c", 0.25, 0.25, 0.25]], "relaxed_in": "r²SCAN", "starting_structure": "a calculated one from the Alexandria database"}, "values": {"sites": {"Au": {"isomer_shift_mm_per_s": null, "quadrupole_splitting_mm_per_s": 0}}}, "ground_state": {"method": "r²SCAN", "program": "dft", "energy_above_hull_meV_per_atom": 40, "magnetic_order": "none"}, "notes_on_the_results": {"notes": ["At Au the isomer shift comes out as +1.71 mm/s.", "By Löwdin's projections, Au's d orbitals hold 9.57 electrons. These counts move charge from anions to cations, so they compare only between sites with like neighbours, and to about 0.03 electron.", "The isomer shift is against a source in Pt, from the density at the nucleus by a straight line that is fitted to the measured shifts of 12 sites. It misses those by nearly a fifth of their range, so the shift isn't given as a value."]}, "run_times": {"this_property": ["r²SCAN single point with electric field gradients (6 atoms, 8×8×8 k-mesh, 800 eV cutoff): 13 s on 4 vCPUs (AMD EPYC).", "r²SCAN single point (6 atoms, 8×8×8 k-mesh): 9 s on 4 vCPUs (AMD EPYC).", "Together these used 88 vCPU-seconds."]}}